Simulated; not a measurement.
{"formula": "Ti4MnAl3", "space_group": "P4/mmm", "property": "magnetocrystalline anisotropy and orbital moments", "method": {"name": "r²SCAN with spin–orbit coupling, in the projected form, by second variation, summed by tetrahedra", "program": "dft", "known_error": "On 20 ferromagnetic metals in our tests, given their measured structures and orders, it had the measured easy direction for 16 and the anisotropy constant within a factor of two for 10, but another order can reverse its sign. r²SCAN has no unique form for spins that can tilt. On 60 random magnets with small cells, in the DFT code but with smearing, older PAW data and coarser k-meshes, the spin–orbit part in its multicollinear form, which we trust less, differed from the projected form's by a median of 21%, and had the other sign for 6. In the projected form, second variation came within 10% of self-consistent runs for 56 of the 58 of those that had both."}, "notes": ["The anisotropy is for 0 K, and includes the dipolar energy. We haven't tested the orbital moments against measurements."], "caution": "The crystal's structure or ground state is in some doubt; see the notes after the results.", "structure": {"cell": {"a": 2.977, "c": 13.879}, "sites": [["Ti", "2g", 0, 0, 0.1006], ["Ti", "2g", 0, 0, 0.3639], ["Mn", "1c", 0.5, 0.5, 0], ["Al", "1d", 0.5, 0.5, 0.5], ["Al", "2h", 0.5, 0.5, 0.2328]], "relaxed_in": "r²SCAN", "starting_structure": "a calculated one from the Alexandria database"}, "values": {"anisotropy_constant_MJ_per_m3": 0.0057, "anisotropy_energy_meV_per_magnetic_atom": 0.0015, "easy_axis": "c", "direction_is_clear_of_the_k_point_error": true, "orbital_moments_μB": {"spins along c": {"Ti1": -0.003, "Ti2": -0.002}, "spins along a": {"Ti1": -0.004, "Ti2": -0.002}}}, "ground_state": {"method": "r²SCAN", "program": "dft", "energy_above_hull_meV_per_atom": 72, "magnetic_order": "ferrimagnetic", "kind_of_order_is_decided_in_this_method": false}, "notes_on_the_results": {"notes": ["In the calculated order, spins are opposed in all of the Mn–Ti1 pairs at 2.53 Å and in none of the Ti1–Ti1 pairs at 2.79 Å. An element's sites are numbered as they come in the structure. The real crystal's pattern can be another.", "Spin–orbit coupling is added to the collinear state by second variation. In r²SCAN the spin moments within atomic spheres are Ti1 0.17, Ti2 0.09, Mn −0.24 μB. The magnetic atoms are taken to be those of Ti1 and Mn.", "The easy axis is c. Spins at right angles to it, along a, cost 0.0015 meV per magnetic atom more, so K = 0.0057 MJ/m³, to within about 0.0008 from the k-points and how they are summed.", "In meV per magnetic atom, the energy along a less that along c is made of +0.0010 from spin–orbit coupling in second variation with smearing, +0.0004 from removing the smearing and +0.0000 from the dipolar fields between the atoms (without a sample's shape). Half the change in each element's spin–orbit energy is Ti −0.0001, Mn +0.0011, Al −0.0001. That splits what two elements cause together equally between them, and would add up to the first part if second order were exact.", "Orbital moments are means over a site's atoms, projected on orthogonalised (Löwdin) atomic orbitals, in second variation, and positive where parallel to the atom's spin.", "The dipolar part is summed over the spin density of the run without spin–orbit coupling. It leaves out each atom's field on itself, taking an atom to be all the points that lie nearest to it. With touching spheres as the atoms, it would be +0.0001 meV per magnetic atom, in place of +0.0000.", "In its projected form, r²SCAN sees the spin density only along the direction that is being tested, so a tilt of the spins away from that direction has no exchange field.", "The finest k-mesh has 4,056 points. The directions' energies are summed on it by tetrahedra, which have no smearing but converge more slowly with the k-mesh. The density, the spin and orbital moments and the elements' shares have a Gaussian smearing of 0.1 eV. The PAW data and the cutoff, of 528 eV, are the defaults of the DFT code.", "The remaining notes are on the crystal's structure and ground state.", "The magnetic order is undecided, since the lowest states are too close to rank with confidence. DFT often gives a metal weak moments that the real one lacks, so this one's may not be real."]}, "run_times": {"this_property": ["r²SCAN single point (8 atoms, 507 k-points, spin-polarised): 35 s on 4 vCPUs (Intel Xeon).", "NumPy and SciPy, dipolar sum over the spin density: 6 s on 4 vCPUs (Intel Xeon).", "r²SCAN single point with force-theorem magnetic anisotropy, continued from the converged state (8 atoms, 507 k-points, 4,056-point k-mesh for the non-self-consistent bands, spin-polarised): 4.2 min on 4 vCPUs (Intel Xeon).", "Together these used 20 vCPU-minutes."]}}